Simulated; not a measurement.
{"formula": "ScNiAl3", "space_group": "Pnma", "property": "plasma frequency and Fermi velocity", "method": {"name": "r²SCAN", "program": "The DFT code and BoltzTraP2 26.3.1", "known_error": "In our tests on 28 metals, its plasma frequencies missed the measured ones by 13% in the median and were mostly too high, most of all in the magnets Fe and FeSn, at 1.7 and 2.6 times the measured."}, "notes": ["BoltzTraP2 interpolated the bands from 2016 irreducible k-points. The sums over the Fermi surface are at 300 K, without spin–orbit coupling. The plasma frequency is Drude's, unscreened. All electrons are taken to have one mean free path λ, which isn't calculated. Correlations that make electrons heavier are left out."], "values": {"plasma_frequency_eV": 3.54, "rms_fermi_velocity_1e5_m_per_s": 4.16, "resistivity_times_mean_free_path_1e-16_ohm_m2": 17.5, "lowest_plasma_frequency_eV": 2.19, "highest_plasma_frequency_eV": 4.94, "resistivity_times_mean_free_path_along_best_axis_1e-16_ohm_m2": 9.25, "resistivity_times_mean_free_path_along_worst_axis_1e-16_ohm_m2": 42.1}, "structure": {"cell": {"a": 7.977, "b": 3.909, "c": 10.352}, "sites": [["Sc", "4c", 0.1883, 0.25, 0.0064], ["Ni", "4c", 0.1144, 0.25, 0.3586], ["Al", "4c", 0.0553, 0.25, 0.584], ["Al", "4c", 0.3521, 0.25, 0.718], ["Al", "4c", 0.3941, 0.25, 0.2906]], "relaxed_in": "r²SCAN", "starting_structure": "a calculated one from the Alexandria database"}, "ground_state": {"method": "r²SCAN", "program": "dft", "energy_above_hull_meV_per_atom": 36, "magnetic_order": "none"}, "notes_on_the_results": {"notes": ["The plasma frequency is 4.94 eV along b, 2.91 along a and 2.19 along c, with a root mean square of 3.54. On their own k-mesh, these sums have 0.45 states per eV and atom at the Fermi level.", "The resistivity times λ is 9.25 × 10⁻¹⁶ Ω m² along b, 25.3 along a and 42.1 along c, with a harmonic mean of 17.5."]}, "run_times": {"this_property": ["r²SCAN single point with band energies, 10 runs (20 atoms, 144 k-points): from 10 s (bands at 54 k-points) to 47 s (bands at 1,008 k-points) on 16 vCPUs (AMD EPYC), summing to 4.5 min.", "BoltzTraP2, band interpolation and Boltzmann transport, 5 runs (20 atoms, 12 bands): from 3 s (54 irreducible k-points) to 23 s (2,016 irreducible k-points) on 4 vCPUs (Intel Xeon), summing to 38 s.", "Together these used 74 vCPU-minutes."]}}